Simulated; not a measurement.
{"formula": "Sr2LaTaO6", "space_group": "C2/m", "property": "effective masses", "method": {"name": "r²SCAN without spin–orbit coupling or phonons, as the bare bands' conductivity masses, averaged over each edge's carriers at 300 K", "program": "The DFT code and BoltzTraP2 26.3.1", "known_error": "We have no test on bands as narrow as its holes', whose masses depend strongly on the functional, and whose real carriers often hop as small polarons, while in our tests the electrons' masses of 12 semiconductors were 8% off HSE06's."}, "notes": ["A carrier's mass is the harmonic mean over directions.", "The distance to the next band is the least at one k-point, among the states within 0.1 eV of the edge.", "Spin–orbit coupling on its heavy atoms can change the masses markedly.", "Coordinates of k are in the reciprocal axes of the conventional cell.", "The remaining notes are on the crystal's structure and ground state.", "In a wide-gap oxide of Ti, V, Nb, Ta, Mo or W, the gap in r²SCAN is typically 0 to 15% below the measured edge of absorption, by our tests."], "structure": {"cell": {"a": 10.2, "b": 5.972, "c": 6.017, "beta": 124.05}, "sites": [["Sr", "4i", 0.2455, 0, 0.7243], ["La", "2a", 0, 0, 0], ["Ta", "2d", 0, 0.5, 0.5], ["O", "4i", 0.278, 0, 0.1702], ["O", "8j", 0.0625, 0.2662, 0.3388]], "relaxed_in": "r²SCAN", "starting_structure": "a calculated one from the Alexandria database"}, "values": {"electron_mass_mₑ": 0.88, "electron_masses_by_direction_mₑ": {"along b": 0.58, "at 3° from c": 0.7, "at 3° from the normal to the bc plane": 3.7}, "electron_density_of_states_mass_mₑ": 1.1, "effective_density_of_conduction_states_at_300_K_per_cm3": 2.7e+19, "conduction_bottom_at": "Γ", "distance_to_the_next_conduction_band_eV": 0.36, "hole_mass_mₑ": 3.6, "hole_masses_by_direction_mₑ": {"at 4° from the normal to the bc plane": 2.3, "at 4° from c": 3.8, "along b": 6.7}, "hole_density_of_states_mass_mₑ": 4.2, "effective_density_of_valence_states_at_300_K_per_cm3": 2.1e+20, "valence_top_at": "zone-boundary point k = (0, 0, 0.5)", "distance_to_the_next_valence_band_eV": 0.04}, "ground_state": {"method": "r²SCAN", "program": "dft", "energy_above_hull_meV_per_atom": 22, "magnetic_order": "none"}, "notes_on_the_results": {"notes": ["The remaining notes are on the crystal's structure and ground state.", "Another structure of this formula, one built by analogy with a form of Sr₂NdTaO₆, in space group P2_1/c, lies 16 meV per atom below the crystal."]}, "run_times": {"this_property": ["r²SCAN single point with band energies (10 atoms, 4×4×4 k-mesh, bands at 100 k-points): 14 s on 4 vCPUs (AMD EPYC).", "r²SCAN single point with band energies, 4 runs (10 atoms, 4×4×4 k-mesh): from 7 s (bands at 261 k-points) to 9 s (bands at 320 k-points) on 16 vCPUs (AMD EPYC), summing to 32 s.", "BoltzTraP2, band interpolation and Boltzmann transport (10 atoms, 7 bands, 615 irreducible k-points): 15 s on 4 vCPUs (AMD EPYC).", "Together these used 10 vCPU-minutes."]}}